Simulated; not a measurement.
{"formula": "BaCo2Al9", "space_group": "P6/mmm", "property": "relaxed structure and formation energy", "method": {"name": "r²SCAN", "program": "dft", "known_error": "On alloys and other crystals with few anions or none in our tests, it missed measured formation enthalpies by 0.05 eV per atom and volumes by 1.5% on average. Its competing phases and elements may have used one too. Put on one zero, their energies agreed within 0.13 meV per atom in nine of ten, but about one magnetic run in fifty ended in another state."}, "notes": ["A learned potential took the relaxation's first steps, and DFT finished it. No distortion of lower symmetry was looked for, except any that an order of spins or orbitals brings, so the crystal may be unstable against one.", "The hull is built from a list of measured and predicted phases of these elements, in the same method. Most of those were relaxed by a learned potential and then loosely by DFT, which in a few left the potential's cell as it was.", "In our tests the cohesive energies of 22 transition metals missed by 0.4 eV per atom on average, and a compound carries its elements' errors in proportion.", "The states at the Fermi level are averaged over about 0.1 eV.", "A label such as Al1 counts that element's sites, in the structure's order.", "The formation energy is relative to bcc Ba, ferromagnetic fcc Co (lower in r²SCAN than its usual form) and fcc Al.", "Our list of phases has no other structure of this formula, so none was compared.", "r²SCAN puts the magnetic metals Cr, Fe and Co too low in energy beside many of their compounds, so one that has been made can seem unstable, most of all where that element is among its competing phases. In our tests, the formation energies of CoSb, Co₂P, Zr₂Co, HfCo₂, FeGe, FeSi and Cr₃Si lay about 0.1 to 0.2 eV per atom above measured ones, but those of Pt's alloys with Cr or Fe (CrPt₃, FePt, FePt₃ and Fe₃Pt) lay about as far below."], "structure": {"cell": {"a": 7.882, "c": 3.949}, "sites": [["Ba", "1a", 0, 0, 0], ["Co", "2c", "1/3", "2/3", 0], ["Al", "3f", 0.5, 0, 0], ["Al", "6m", 0.2168, 0.4336, 0.5]], "relaxed_in": "r²SCAN", "before_relaxation": {"source": "a calculated one, made by putting other elements into a structure from the Materials Project or the Crystallography Open Database and relaxing it with the learned potential PET-OMat", "space_group": "P6/mmm", "cell": {"a": 7.921, "c": 3.991}, "sites": [["Ba", "1a", 0, 0, 0], ["Co", "2c", "1/3", "2/3", 0], ["Al", "3f", 0.5, 0, 0], ["Al", "6m", 0.2163, 0.4326, 0.5]]}}, "values": {"formation_energy_eV_per_atom": -0.416, "energy_above_hull_meV_per_atom": 0, "cohesive_energy_eV_per_atom": 4.07, "band_gap_eV": 0.0, "states_at_fermi_level_per_eV_per_atom": 0.13, "unenhanced_sommerfeld_coefficient_mJ_per_K2_per_mol_of_atoms": 0.31, "density_g_per_cm3": 3.89, "volume_Å3_per_atom": 17.7, "magnetic_order": "none", "dimensions_of_bonding": 3, "is_polar": false, "nearest_neighbours_Å": {"Co–Al": 2.28, "Ba–Al": 3.56}, "neighbours": {"Ba": "18 Al (12 at 3.56 and 6 at 3.94 Å) and 2 Ba at 3.95 Å", "Co": "9 Al (3 at 2.28 and 6 at 2.54 Å)", "Al1": "2 Co at 2.28 Å (180° apart), 8 Al at 2.83 Å and 2 Ba at 3.94 Å", "Al2": "2 Co at 2.54 Å, 8 Al (2 at 2.75, 4 at 2.83 and 2 at 2.96 Å) and 2 Ba at 3.56 Å"}, "shortest_distances_of_other_pairs_Å": {"Co–Co": 3.95}, "lowest_mixture_of_other_formulas": [{"formula": "Co2Al5", "space_group": "P6_3/mmc", "share_of_atoms": 0.583, "formation_energy_eV_per_atom": -0.408, "structure_is_from": "the Materials Project"}, {"formula": "BaAl4", "space_group": "I4/mmm", "share_of_atoms": 0.417, "formation_energy_eV_per_atom": -0.28, "structure_is_from": "the Materials Project"}], "energy_above_that_mixture_meV_per_atom": -61}, "measured": ["Measured: band gap 0 eV (hexagonal BaFe2Al9 type, metallic, no gap)."], "notes_on_the_results": {"notes": ["The relaxed crystal is itself among the listed phases, one built by analogy.", "No lower state came from starting with parallel spins."]}, "run_times": {"relaxation_and_ground_state": ["r²SCAN single point, 5 runs (12 atoms): from 10 s (225 k-points, light settings) to 22 s (225 k-points, spin-polarised, light settings) on 4 vCPUs (AMD EPYC), summing to 73 s.", "r²SCAN relaxation (12 atoms, 250 k-points, 5 steps): 14 s on 16 vCPUs (Intel Xeon).", "r²SCAN single point with band energies (12 atoms, 250 k-points, bands at 128 k-points): 12 s on 16 vCPUs (AMD EPYC).", "Together these used 12 vCPU-minutes."]}}